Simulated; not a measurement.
{"formula": "Ba2ZnGa3Sn4", "space_group": "P-4m2", "property": "orbital make-up of the electronic states", "method": {"name": "r²SCAN, with Löwdin's projections of the states", "program": "our DFT code", "known_error": "In our tests on 61 crystals, our DFT code and VASP agreed within 0.05 eV on a centre and 1 point on a share nine times in ten, but another choice of orbitals often changes a share by 10 to 60% of itself, and typically moves a centre by 0.1 eV, or by 0.3 for an early metal's d and 0.7 for a metal's p."}, "notes": ["Our DFT code projects the states on free atoms' orbitals, made orthogonal by Löwdin's method, and our own script averages over energy, so counts and shares are approximate.", "A shell's centre is the mean energy of the middle 80% of its filled states, over all its element's atoms, and its marks are the means around their 10% and 90% points. Its count includes its share of the bonds, so a formally empty shell has one too.", "In our tests against measurement (in arXiv:1505.05245 and arXiv:2007.11150), r²SCAN put the d states of Zn and Cd 1.6 to 3.2 eV too high.", "Energies are from the Fermi level, and states are counted down to −17 eV. A shell may have gaps between its marks, so its centre is a mean and needn't be a level. Weight in a distant band can pull a mark far out, and the centre too.", "Densities of states are of both spins, and are converged to about 5%, except beside narrow peaks and in dips. Those at the Fermi level are averaged over about 0.1 eV, so beside a steep edge they take in its tail.", "The rest of the states lies in shells that aren't named, such as most elements' outer s, or in no orbital, as between the atoms. Most metals' empty p shells aren't projected on, so their neighbours' counts and shares take in part of that weight.", "The empty d shell of Ba is projected on for the shares, and not for the counts.", "The d shell of Ba is wide enough to take in part of the neighbours' states, so its weight at the Fermi level can be too high.", "These states are calculated without spin–orbit coupling, which would split Ba 5p and Sn 5p.", "The remaining notes are on the crystal's structure and ground state.", "r²SCAN puts grey tin, the reference for Sn, about 0.1 eV per atom too far below white tin, the metal (against the real difference in Mehl et al., arXiv:2010.07168). So a metal's formation energy can be about 0.1 eV too high for each Sn atom, as our fit to measured intermetallics also finds, with a wide scatter. That changes its energy above the hull only where elemental Sn is a competing phase."], "structure": {"cell": {"a": 5.027, "c": 10.639}, "sites": [["Ba", "2g", 0, 0.5, 0.2412], ["Zn", "1a", 0, 0, 0], ["Ga", "1b", 0.5, 0.5, 0], ["Ga", "2g", 0, 0.5, 0.6228], ["Sn", "1c", 0.5, 0.5, 0.5], ["Sn", "1d", 0, 0, 0.5], ["Sn", "2g", 0, 0.5, 0.8775]], "relaxed_in": "r²SCAN", "starting_structure": "a calculated one from the Alexandria database"}, "values": {"filled_shells": {"Ba 5p": {"electrons_per_atom": 6.0, "centre_eV": -14.36, "lower_mark_eV": -14.4, "upper_mark_eV": -13.9}, "Zn 3d": {"electrons_per_atom": 10.0, "centre_eV": -7.62, "lower_mark_eV": -7.9, "upper_mark_eV": -7.4}, "Ga 4s": {"electrons_per_atom": 1.3, "centre_eV": -6.62, "lower_mark_eV": -9.8, "upper_mark_eV": -2.3}, "Ga 4p": {"electrons_per_atom": 2.3, "centre_eV": -3.74, "lower_mark_eV": -8.8, "upper_mark_eV": -1.0}, "Sn 5s": {"electrons_per_atom": 1.4, "centre_eV": -7.45, "lower_mark_eV": -9.9, "upper_mark_eV": -2.7}, "Sn 5p": {"electrons_per_atom": 3.0, "centre_eV": -2.97, "lower_mark_eV": -7.4, "upper_mark_eV": -0.8}}, "states_at_the_fermi_level_per_eV_per_atom": 0.23, "mean_states_per_eV_per_atom_in_ranges_from_the_fermi_level": {"−1.5 to 0 eV": 0.35, "−0.3 to 0 eV": 0.26, "0 to 0.3 eV": 0.25, "0 to 1.5 eV": 0.44}, "shares_at_the_fermi_level_percent": {"Sn 5p": 42, "Ga 4p": 19, "Ba 5d": 14, "Ga 4s": 9, "Sn 5s": 7, "the rest": 9}, "states_at_the_fermi_level_per_eV_per_atom_of_its_element": {"Ba 5d": 0.15, "Zn 3d": 0.003, "Ga 4s": 0.07, "Ga 4p": 0.14, "Sn 5s": 0.04, "Sn 5p": 0.24}}, "ground_state": {"method": "r²SCAN", "program": "our DFT code", "energy_above_hull_meV_per_atom": 29, "magnetic_order": "none"}, "notes_on_the_results": {"notes": ["Within 1.5 eV of the Fermi level the density of states, per eV and atom and averaged over about 0.1 eV, is highest (0.60) at +1.00 eV. Within 1.5 eV of the Fermi level it is lowest (0.23) at the Fermi level."]}, "run_times": {"this_property": ["Our DFT code, r²SCAN single point with density of states, 2 runs (10 atoms, 196 k-points, 1,183-point k-mesh for the density of states): 29 to 34 s each on 16 vCPUs (AMD EPYC).", "Of these, the runs added for the analysis of the shells (methods run: r²SCAN) used 7.7 vCPU-minutes.", "Of these, the runs added for the analysis of the Fermi level (methods run: r²SCAN) used 9.1 vCPU-minutes.", "A calculation may also rest on runs that weren't added for it."]}}